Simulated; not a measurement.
{"material": "amorphous SiO₂/largely crystalline HfO₂ with an oxide layer of 50% P and 50% Yb, at 3.6×10¹⁴ cations/cm²", "family": "thinner and thicker dipole layers between amorphous silica and largely crystalline hafnia", "design": {"dopant": "P", "codopant": "Yb", "share": 50, "cations": 4}, "added_cations_1e14_per_cm2": {"P": 1.81, "Yb": 1.81}, "method": "Learned potentials made this structure. NEP89 quenched the two films, and PET-MAD relaxed them, and then, with every mass set to 25 u, melted the middle of the stack at 5000 K, held it at 3200 K for 4.5 ps, cooled it to 1400 K in 9 ps and then to 100 K, and relaxed it. r²SCAN in VASP at 420 eV (PAW, Γ point, dipole correction) then relaxed it for up to 12 steps, towards 0.12 eV/Å. Atoms tagged 0 stayed where the potentials put them, and those tagged 2 moved as one body. A threshold shift is the vacuum step of a blank, which is the same stack with a layer of HfO₂, less this stack's. The learned potential is poor for open 4f shells, so it melted Lu in place of Yb, and only the DFT relaxation tells the two apart. There Yb is trivalent, with its 4f electrons held in the core, so their levels are left out of the gap. In trials with P alone, at eight cations a cell, no chain of bonds joined the silica to the hafnia in 3 of 16 cells. The shift of such a cell is that of two separate faces with the oxide between them, and not of a bonded gate stack. Our DFT code has no PAW file of Eu, Gd or Yb with 4f in the core, so VASP calculated these cells. The undoped ones are our DFT code's. The blank's layer has as many cations as this one. What HSE06 adds to the blank is taken from a blank with eight. No cell was tested for whether bonds still join the silica to the hafnia.", "check_against_measurements": "At this dose the method failed its check. With La, Al and Y, mean shifts from the blank were 0.165 V off, where predicting no shift gives 0.166, though the three came out in the measured order. From the stack with no layer, which wasn't the check's zero, they were 0.05 V off. The measured values were interpolated or scaled from other doses, and the other elements and quantities are unchecked at this one. No measured shift was compared for P. No measured shift was compared for Yb.", "limits": "There is no silicon channel, gate metal or fixed charge, and the layer was put at the interface by hand. The potentials have no explicit long-range electrostatics. PET-MAD's energies favour large dipoles more than r²SCAN's do, so it probably exaggerates differences between layers. The slab's free faces can set its gap. The melt's height is fixed by an assumed volume for each oxide, which the added thickness mostly repeats.", "note": "This is one small glass. Its step scatters from glass to glass by 0.6 to 1.2 V, depending on the layer, so only the mean of many is a prediction. A state's shares are of its weight inside VASP's PAW spheres, and another division would give other shares.", "zero_of_the_shifts": "The blank only adds HfO₂ to HfO₂, which should shift nothing, yet its vacuum step lies 0.21 ± 0.05 V from that of the stack with no layer, for an unknown cause. So the zero of these shifts is unsure by about that much, and those from the blank were mostly more negative than the measured ones. This layer's mean shift is negative from the blank and positive from the stack with no layer, so the calculation doesn't show which way it moves a threshold.", "threshold_shift_of_all_cells_V": {"mean": -0.205, "standard_error": 0.078, "cells": 126, "mean_from_the_stack_with_no_layer": 0.014}, "r2SCAN": {"vacuum_step_hafnia_less_silica_eV": -2.118, "slab_gap_eV": 4.108, "highest_filled_state_shares": {"Si": 0.0, "O": 0.93, "Hf": 0.01, "P": 0.0, "Yb": 0.06}, "lowest_empty_state_shares": {"Si": 0.0, "O": 0.15, "Hf": 0.84, "P": 0.0, "Yb": 0.0}, "threshold_shift_V": 0.587, "largest_force_left_eV_per_angstrom": 0.078, "dopants": {"P": {"effective_coordination_number": 3.96, "oxygen_bond_angstrom": 1.53, "share_of_its_oxygens_on_Si": 0.12, "share_of_its_oxygens_on_Hf": 0.62}, "Yb": {"effective_coordination_number": 4.4, "oxygen_bond_angstrom": 2.145, "share_of_its_oxygens_on_Si": 0.3, "share_of_its_oxygens_on_Hf": 0.5}}, "Si_O_Si_bridges": 43, "oxygens_on_one_Si": 10, "O_O_bonds": 0}, "structure_from_the_learned_potentials": {"cell_angstrom": [10.5, 10.5, 28.0], "elements": "Si O O Si O O O O O O O O O O Si O O O O Si O Si O Si O O O Si O O Si O Si Si O O O O O Si O O Si Si Si Si Si O O O O O O Si Si O O O Si Si Si Si O O O O O O Si Si O O O O Hf O O Hf Hf O O Hf O O O O O Hf Hf O O Hf Hf O O Hf O O O O O Hf O O O Hf Hf Hf O O Hf O O O Hf O O O O O O O O Hf O Hf Hf Hf Hf O O O O O O O O Hf Hf Hf Hf O O O O O O P Yb O O O P O O Yb", "tags": "100111110011010010000000101011011001100100010100000110010011110011111001221221222221111112221121211121212221121212221122112211212111221212221111111111111111", "positions_angstrom": [[5.768, 5.703, 9.831], [6.033, 1.217, 6.268], [3.886, 8.082, 8.584], [1.96, 3.984, 13.112], [1.267, 1.139, 11.871], [10.492, 6.744, 11.583], [10.136, 0.622, 9.785], [6.41, 4.28, 10.303], [4.447, 2.524, 7.994], [1.002, 2.716, 5.231], [3.064, 3.042, 12.36], [6.574, 0.008, 12.269], [8.086, 0.843, 7.953], [1.414, 7.874, 9.665], [3.244, 1.565, 8.524], [6.092, 9.52, 7.8], [0.756, 4.215, 12.061], [9.304, 9.105, 8.002], [6.905, 5.936, 5.996], [1.547, 9.244, 5.834], [5.449, 5.414, 8.246], [9.769, 4.477, 8.463], [0.288, 3.91, 7.363], [2.596, 6.413, 5.958], [7.365, 1.621, 14.059], [10.462, 9.365, 5.555], [8.08, 9.704, 10.179], [6.982, 0.121, 6.97], [2.428, 5.503, 13.572], [4.46, 6.007, 10.797], [2.14, 1.703, 5.846], [9.768, 9.586, 15.15], [5.078, 9.958, 11.878], [4.805, 9.402, 8.771], [7.857, 9.764, 5.902], [8.765, 3.42, 9.247], [2.439, 7.808, 12.028], [8.753, 5.523, 7.773], [1.642, 5.239, 5.36], [2.782, 1.634, 11.617], [5.622, 3.816, 6.095], [9.032, 7.354, 5.939], [8.516, 5.862, 6.209], [7.706, 1.19, 12.535], [4.952, 2.414, 6.444], [10.452, 0.333, 11.37], [9.152, 8.893, 6.367], [4.192, 6.049, 5.938], [2.104, 0.169, 5.294], [2.278, 7.878, 5.252], [9.487, 4.816, 5.348], [2.918, 1.9, 10.04], [0.268, 9.27, 11.575], [5.515, 5.344, 6.611], [2.284, 7.912, 8.335], [5.242, 9.575, 10.313], [2.138, 6.531, 7.512], [2.01, 1.713, 7.482], [8.91, 10.346, 8.99], [1.057, 7.919, 11.233], [10.3, 5.189, 11.218], [7.867, 3.693, 10.59], [3.814, 0.082, 8.362], [1.738, 9.137, 7.438], [0.175, 5.092, 9.646], [9.223, 0.664, 12.389], [6.808, 6.882, 10.153], [3.867, 0.49, 12.115], [6.134, 1.603, 15.131], [0.465, 4.179, 5.773], [3.65, 2.209, 5.496], [9.015, 7.359, 15.587], [7.351, 10.097, 22.703], [2.103, 3.086, 22.72], [6.881, 8.229, 18.557], [2.103, 10.09, 22.708], [4.546, 6.583, 22.769], [2.325, 8.163, 18.586], [5.975, 3.086, 21.229], [9.79, 3.09, 22.766], [7.35, 3.093, 22.696], [0.73, 10.091, 21.236], [9.792, 6.593, 22.76], [1.632, 5.088, 16.502], [6.96, 4.835, 14.767], [8.759, 4.748, 11.472], [0.859, 3.153, 19.112], [1.905, 6.743, 15.271], [5.022, 5.039, 18.059], [2.103, 6.593, 22.719], [4.546, 3.081, 22.764], [0.732, 3.092, 21.245], [1.936, 4.863, 18.607], [7.55, 2.356, 11.446], [10.115, 4.841, 20.951], [4.649, 9.074, 15.919], [2.139, 8.338, 20.757], [0.829, 9.922, 18.904], [6.211, 10.117, 19.084], [3.604, 7.684, 14.845], [7.387, 8.34, 20.752], [8.211, 4.403, 18.87], [10.114, 8.342, 20.945], [8.807, 2.548, 18.814], [2.142, 4.843, 20.764], [8.645, 8.341, 22.334], [3.395, 1.333, 22.342], [7.167, 1.313, 18.516], [3.588, 3.808, 18.419], [7.389, 4.848, 20.747], [8.435, 5.495, 15.949], [4.546, 10.083, 22.767], [8.629, 7.555, 18.206], [9.792, 10.091, 22.759], [8.642, 1.341, 22.33], [7.386, 1.342, 20.745], [1.322, 7.939, 16.82], [0.984, 6.613, 19.169], [10.114, 1.344, 20.946], [4.859, 1.334, 20.945], [8.649, 8.197, 13.249], [6.241, 8.29, 16.66], [4.864, 4.837, 20.954], [3.395, 8.333, 22.342], [6.325, 3.266, 19.079], [3.988, 6.734, 12.549], [8.642, 4.841, 22.334], [10.499, 1.333, 18.564], [5.976, 10.087, 21.234], [9.626, 4.719, 17.428], [5.17, 0.3, 15.036], [8.804, 0.117, 18.143], [2.139, 1.346, 20.757], [4.862, 8.335, 20.951], [5.983, 6.556, 19.16], [7.352, 6.592, 22.713], [4.96, 5.178, 13.502], [0.733, 6.592, 21.242], [5.981, 6.587, 21.239], [3.398, 4.834, 22.347], [0.406, 3.536, 15.929], [0.475, 7.596, 14.153], [3.661, 9.253, 17.566], [1.552, 3.15, 14.41], [6.677, 1.704, 16.641], [3.439, 6.424, 18.293], [0.302, 1.728, 16.72], [5.473, 4.531, 14.764], [7.445, 8.314, 11.461], [7.063, 5.006, 17.389], [4.758, 5.07, 16.018], [5.259, 2.98, 14.75], [9.59, 8.267, 14.424], [5.181, 8.466, 12.566], [9.576, 4.399, 14.823], [9.891, 8.917, 17.268]]}, "structure_after_r2SCAN": {"cell_angstrom": [10.5, 10.5, 28.0], "elements": "Si O O Si O O O O O O O O O O Si O O O O Si O Si O Si O O O Si O O Si O Si Si O O O O O Si O O Si Si Si Si Si O O O O O O Si Si O O O Si Si Si Si O O O O O O Si Si O O O O Hf O O Hf Hf O O Hf O O O O O Hf Hf O O Hf Hf O O Hf O O O O O Hf O O O Hf Hf Hf O O Hf O O O Hf O O O O O O O O Hf O Hf Hf Hf Hf O O O O O O O O Hf Hf Hf Hf O O O O O O P Yb O O O P O O Yb", "tags": "100111110011010010000000101011011001100100010100000110010011110011111001221221222221111112221121211121212221121212221122112211212111221212221111111111111111", "positions_angstrom": [[5.763, 5.705, 9.823], [6.033, 1.217, 6.268], [3.886, 8.082, 8.584], [2.0, 3.977, 13.104], [1.275, 1.146, 11.887], [10.483, 6.732, 11.576], [10.163, 0.606, 9.785], [6.422, 4.301, 10.322], [4.447, 2.524, 7.994], [1.002, 2.716, 5.231], [3.1, 3.031, 12.356], [6.584, -0.012, 12.255], [8.086, 0.843, 7.953], [1.411, 7.878, 9.665], [3.244, 1.565, 8.524], [6.092, 9.52, 7.8], [0.798, 4.221, 12.059], [9.304, 9.105, 8.002], [6.905, 5.936, 5.996], [1.547, 9.244, 5.834], [5.449, 5.414, 8.246], [9.769, 4.477, 8.463], [0.288, 3.91, 7.363], [2.596, 6.413, 5.958], [7.375, 1.615, 14.023], [10.462, 9.365, 5.555], [8.093, 9.727, 10.179], [6.982, 0.121, 6.97], [2.483, 5.489, 13.574], [4.455, 6.009, 10.792], [2.14, 1.703, 5.846], [9.826, 9.582, 15.065], [5.082, 9.945, 11.879], [4.805, 9.402, 8.771], [7.857, 9.764, 5.902], [8.762, 3.415, 9.235], [2.434, 7.762, 12.03], [8.753, 5.523, 7.773], [1.642, 5.239, 5.36], [2.792, 1.623, 11.618], [5.622, 3.816, 6.095], [9.032, 7.354, 5.939], [8.516, 5.862, 6.209], [7.713, 1.176, 12.499], [4.952, 2.414, 6.444], [10.47, 0.327, 11.372], [9.152, 8.893, 6.367], [4.192, 6.049, 5.938], [2.104, 0.169, 5.294], [2.278, 7.878, 5.252], [9.487, 4.816, 5.348], [2.914, 1.884, 10.042], [0.299, 9.269, 11.594], [5.515, 5.344, 6.611], [2.284, 7.912, 8.335], [5.25, 9.553, 10.317], [2.138, 6.531, 7.512], [2.01, 1.713, 7.482], [8.925, 10.355, 8.982], [1.054, 7.903, 11.231], [10.311, 5.17, 11.222], [7.868, 3.678, 10.58], [3.814, 0.082, 8.362], [1.738, 9.137, 7.438], [0.177, 5.076, 9.651], [9.237, 0.669, 12.38], [6.789, 6.901, 10.128], [3.868, 0.472, 12.118], [6.151, 1.61, 15.093], [0.465, 4.179, 5.773], [3.65, 2.209, 5.496], [8.988, 7.388, 15.522], [7.431, 10.122, 22.626], [2.183, 3.111, 22.644], [6.927, 8.266, 18.498], [2.183, 10.116, 22.631], [4.626, 6.608, 22.692], [2.345, 8.192, 18.509], [6.055, 3.111, 21.152], [9.87, 3.115, 22.69], [7.43, 3.118, 22.62], [0.81, 10.116, 21.16], [9.872, 6.618, 22.683], [1.685, 5.093, 16.472], [7.023, 4.785, 14.72], [8.782, 4.696, 11.49], [0.936, 3.186, 19.038], [1.923, 6.736, 15.23], [5.077, 5.114, 17.974], [2.183, 6.618, 22.642], [4.626, 3.106, 22.687], [0.812, 3.118, 21.169], [2.027, 4.884, 18.551], [7.536, 2.322, 11.398], [10.196, 4.866, 20.874], [4.652, 9.077, 15.859], [2.219, 8.364, 20.68], [0.884, 9.946, 18.839], [6.284, 10.152, 19.027], [3.612, 7.679, 14.824], [7.467, 8.366, 20.675], [8.24, 4.421, 18.794], [10.194, 8.367, 20.868], [8.875, 2.58, 18.759], [2.222, 4.868, 20.687], [8.725, 8.366, 22.257], [3.475, 1.359, 22.265], [7.244, 1.34, 18.455], [3.686, 3.857, 18.371], [7.469, 4.874, 20.671], [8.473, 5.511, 15.873], [4.626, 10.108, 22.69], [8.67, 7.622, 18.124], [9.872, 10.116, 22.683], [8.722, 1.366, 22.254], [7.466, 1.367, 20.668], [1.33, 7.936, 16.768], [1.055, 6.621, 19.111], [10.194, 1.369, 20.87], [4.939, 1.359, 20.868], [8.666, 8.211, 13.2], [6.224, 8.298, 16.632], [4.944, 4.862, 20.877], [3.475, 8.358, 22.266], [6.411, 3.282, 19.022], [4.002, 6.734, 12.532], [8.722, 4.866, 22.257], [10.553, 1.373, 18.502], [6.056, 10.112, 21.157], [9.64, 4.718, 17.351], [5.195, 0.3, 15.012], [8.869, 0.162, 18.068], [2.219, 1.371, 20.68], [4.943, 8.36, 20.874], [6.06, 6.585, 19.104], [7.432, 6.617, 22.636], [5.03, 5.203, 13.459], [0.813, 6.617, 21.165], [6.061, 6.612, 21.162], [3.478, 4.859, 22.27], [0.444, 3.57, 15.902], [0.476, 7.553, 14.124], [3.666, 9.272, 17.492], [1.589, 3.153, 14.41], [6.718, 1.728, 16.597], [3.497, 6.469, 18.218], [0.339, 1.751, 16.67], [5.528, 4.524, 14.704], [7.432, 8.325, 11.425], [7.104, 5.054, 17.324], [4.818, 5.074, 15.953], [5.277, 2.984, 14.698], [9.61, 8.26, 14.364], [5.177, 8.455, 12.579], [9.694, 4.508, 14.761], [9.929, 8.975, 17.174]]}, "run_times": ["melt and quench of 2 cells with the learned potential PET-MAD, 64 runs (156 atoms): 1,892 to 5,159 s each on 4 vCPUs (AMD EPYC, Intel Xeon).", "r²SCAN relaxation in VASP, 128 runs (156 atoms): 728 to 9,802 s each on 16 vCPUs (AMD EPYC, Intel Xeon).", "HSE06 single point in VASP, 4 runs (156 atoms): 1,035 to 1,265 s each on 16 vCPUs (AMD EPYC, Intel Xeon)."]}